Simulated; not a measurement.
{"formula": "La6SnGe2Te3", "space_group": "C2/m", "property": "electric field gradients and quadrupole couplings", "method": {"name": "r²SCAN+rVV10", "program": "dft", "known_error": "In our tests on 74 crystals, 83 quadrupole couplings of various elements lay typically 10% from the measured ones, and within 25% four times in five, though small ones can be far off."}, "notes": ["The gradients are for atoms at rest. Vzz is the tensor's principal value of largest size. A coupling is the size of eQVzz/h, for the isotope's tabulated quadrupole moment Q (Stone, IAEA, INDC(NDS)-0833, 2021). A site's number counts its element's sites in the structure's order.", "Spin–orbit coupling is left out, which can move the gradients at and beside Sn and Te. In our tests it moved some heavy elements' by next to nothing, and Bi's in Bi₂Se₃ by over half."], "caution": "Some of these results are doubtful; see the notes after them.", "structure": {"cell": {"a": 19.903, "b": 4.524, "c": 9.165, "beta": 103.94}, "sites": [["La", "4i", 0.1658, 0, 0.1021], ["La", "4i", 0.1728, 0, 0.569], ["La", "4i", 0.4927, 0, 0.7518], ["Sn", "2a", 0, 0, 0], ["Ge", "4i", 0.3322, 0, 0.6648], ["Te", "2c", 0, 0, 0.5], ["Te", "4i", 0.335, 0, 0.1675]], "relaxed_in": "r²SCAN+rVV10", "starting_structure": "a calculated one from the Alexandria database"}, "values": {"sites": {"La1": {"Vzz_1e21_V_per_m2": -0.86, "asymmetry": 0.32, "Vzz_axis": "along its bonds to Sn and Te", "isotope": "139La", "quadrupole_coupling_size_MHz": 4.3, "highest_NQR_line_MHz": 0.911}, "La2": {"Vzz_1e21_V_per_m2": 0.64, "asymmetry": 0.31, "Vzz_axis": "at 54° to its shortest bond (to Ge)", "isotope": "139La", "quadrupole_coupling_size_MHz": 3.17, "highest_NQR_line_MHz": 0.673}, "La3": {"Vzz_1e21_V_per_m2": 0.48, "asymmetry": 0.61, "Vzz_axis": "along its bonds to Ge and Te", "isotope": "139La", "quadrupole_coupling_size_MHz": 2.41, "highest_NQR_line_MHz": 0.496}, "Sn": {"Vzz_1e21_V_per_m2": -2.93, "asymmetry": 0.91}, "Ge": {"Vzz_1e21_V_per_m2": 1.17, "asymmetry": 0.15, "isotope": "73Ge", "quadrupole_coupling_size_MHz": 5.56, "highest_NQR_line_MHz": 0.925}, "Te1": {"Vzz_1e21_V_per_m2": -2.53, "asymmetry": 0.04}, "Te2": {"Vzz_1e21_V_per_m2": -2.11, "asymmetry": 0.21}}}, "ground_state": {"method": "r²SCAN+rVV10", "program": "dft", "energy_above_hull_meV_per_atom": 21, "magnetic_order": "none"}, "notes_on_the_results": {"notes": ["At La3, a coarser mesh of k-points changes the gradient by 21%.", "At Sn, Ge, Te1 and Te2, a coarser mesh of k-points may change the gradient by up to a quarter, or by 0.04 × 10²¹ V/m² where it is small.", "Where the asymmetry is near 1, Vzz's sign and axis say little."]}, "run_times": {"this_property": ["r²SCAN+rVV10 single point with electric field gradients, 2 runs (12 atoms): 24 s (240 k-points) and 43 s (525 k-points) on 16 vCPUs (AMD EPYC)."]}}